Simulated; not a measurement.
{"material": "amorphous SiO₂/largely crystalline HfO₂ with an oxide layer of 50% B and 50% Lu", "family": "dipole layers between amorphous silica and largely crystalline hafnia", "design": {"dopant": "B", "codopant": "Lu", "share": 50}, "added_cations_1e14_per_cm2": {"B": 3.63, "Lu": 3.63}, "method": "Learned potentials made this structure. NEP89 quenched the two films, and PET-MAD relaxed them, and then, with every mass set to 25 u, melted the middle of the stack at 5000 K, held it at 3200 K for 4.5 ps, cooled it to 1400 K in 9 ps and then to 100 K, and relaxed it. r²SCAN at 500 eV (PAW, Γ point, dipole correction) then relaxed it for up to 12 steps, towards 0.12 eV/Å. Atoms tagged 0 stayed where the potentials put them, and those tagged 2 moved as one body. The undoped stacks' and crystalline oxides' values were calculated beforehand in the DFT code, with the same PAW files. A threshold shift is the vacuum step of a blank, which is the same stack with a layer of HfO₂, less this stack's.", "check_against_measurements": "This method missed its check: for six elements, differences between mean shifts were 0.32 V off, where 0.25 was allowed and predicting no change gives 0.44. That supports a large change's direction, and not its size. The other quantities are unchecked. No measured shift was compared for B. No measured shift was compared for Lu.", "limits": "There is no silicon channel, gate metal or fixed charge, and the layer was put at the interface by hand. The potentials have no explicit long-range electrostatics. PET-MAD's energies favour large dipoles more than r²SCAN's do, so it probably exaggerates differences between layers. The slab's free faces can set its gap. The melt's height is fixed by an assumed volume for each oxide, which the added thickness mostly repeats.", "note": "This is one small glass. Its step scatters from glass to glass by 0.6 to 1.2 V, depending on the layer, so only the mean of many is a prediction. A state's shares are as the DFT code divides it among the atoms, and another division would give other shares.", "zero_of_the_shifts": "The blank only adds HfO₂ to HfO₂, which should shift nothing, yet its vacuum step lies 0.26 ± 0.05 V from that of the stack with no layer, for an unknown cause. So the zero of these shifts is unsure by about that much, and those from the blank were mostly more negative than the measured ones. This layer's mean shift is negative from the blank and positive from the stack with no layer, so the calculation doesn't show which way it moves a threshold.", "threshold_shift_of_all_cells_V": {"mean": -0.141, "standard_error": 0.079, "cells": 125, "mean_from_the_stack_with_no_layer": 0.133}, "r2SCAN": {"vacuum_step_hafnia_less_silica_eV": -0.667, "slab_gap_eV": 4.294, "highest_filled_state_shares": {"O": 0.95, "Si": 0.0, "Hf": 0.03, "B": 0.01, "Lu": 0.01}, "lowest_empty_state_shares": {"O": 0.4, "Si": 0.0, "Hf": 0.59, "B": 0.0, "Lu": 0.0}, "threshold_shift_V": -0.761, "largest_force_left_eV_per_angstrom": 0.114, "dopants": {"B": {"effective_coordination_number": 3.13, "oxygen_bond_angstrom": 1.393, "share_of_its_oxygens_on_Si": 0.25, "share_of_its_oxygens_on_Hf": 0.75}, "Lu": {"effective_coordination_number": 4.67, "oxygen_bond_angstrom": 2.187, "share_of_its_oxygens_on_Si": 0.62, "share_of_its_oxygens_on_Hf": 0.43}}, "Si_O_Si_bridges": 40, "oxygens_on_one_Si": 16, "O_O_bonds": 0}, "structure_from_the_learned_potentials": {"cell_angstrom": [10.5, 10.5, 29.0], "elements": "O Si Si Si O O O Si O O O Si Si O Si O Si Si Si O Si O O Si O O O Si Si O O O O O Si O O Si O O Si O O O O Si O O Si O O O O Si O Si O O O Si Si O O Si O O O O O O O O O O O O O O O Hf O O O Hf O O O Hf O O Hf O Hf O O O O Hf O O O Hf O O Hf O O Hf Hf Hf O O O Hf O Hf O O O O O Hf Hf Hf Hf O O O Hf Hf O O Hf O O O Hf Hf Hf O Hf O O O O O O O B O O Lu B O O Lu Lu B O O O B Lu O", "tags": "00111100000110111001000110100110001110100111110011010100111110001101111012212111111212121221211121122221122121122121221212122111122212221121222111111111111111111111", "positions_angstrom": [[3.377, 3.662, 5.956], [4.443, 4.417, 6.939], [7.205, 6.615, 9.128], [9.67, 1.866, 16.133], [4.929, 5.877, 12.462], [10.073, 5.705, 11.105], [4.053, 10.207, 8.404], [3.452, 9.07, 7.401], [10.32, 10.194, 5.769], [0.429, 7.787, 7.052], [9.6, 4.135, 7.267], [3.88, 0.575, 12.403], [4.813, 0.219, 9.709], [0.727, 4.237, 5.312], [3.639, 4.863, 12.234], [4.83, 1.825, 9.645], [1.321, 7.8, 16.237], [1.226, 7.245, 8.401], [0.24, 4.218, 8.386], [2.232, 5.493, 11.623], [5.361, 7.169, 6.884], [0.87, 9.965, 8.224], [9.397, 2.346, 5.278], [9.824, 7.328, 10.716], [0.614, 1.067, 10.294], [4.699, 8.564, 6.497], [7.648, 1.567, 11.45], [9.644, 3.925, 5.68], [10.428, 0.563, 8.899], [0.118, 1.757, 14.906], [7.491, 2.16, 9.001], [4.219, 6.012, 6.817], [7.773, 5.666, 7.911], [6.551, 6.678, 5.892], [6.619, 2.208, 12.633], [5.124, 1.631, 12.415], [10.096, 3.612, 9.693], [0.819, 9.331, 6.724], [2.413, 1.393, 12.359], [2.749, 7.837, 8.239], [1.814, 3.294, 6.158], [8.444, 7.408, 9.778], [0.269, 5.285, 13.525], [2.228, 6.658, 15.45], [4.301, 7.858, 15.477], [0.736, 4.956, 12.038], [6.019, 4.172, 6.547], [0.948, 5.666, 8.497], [7.626, 0.833, 9.893], [6.379, 10.294, 9.81], [9.992, 1.498, 7.646], [9.725, 8.054, 12.123], [1.41, 1.772, 5.748], [3.938, 3.141, 9.785], [2.364, 9.515, 6.273], [7.235, 5.285, 6.402], [3.91, 10.132, 13.665], [2.416, 2.762, 10.055], [0.551, 7.809, 9.774], [1.485, 2.098, 11.163], [6.435, 5.446, 12.061], [4.112, 3.984, 8.464], [5.928, 7.349, 8.412], [10.37, 1.303, 6.064], [6.762, 5.563, 10.358], [0.74, 3.273, 12.039], [1.483, 3.366, 7.756], [8.986, 0.033, 9.521], [3.995, 10.238, 11.017], [6.815, 3.802, 12.116], [4.372, 4.021, 11.035], [8.346, 4.826, 5.285], [6.48, 3.725, 17.593], [3.423, 5.308, 21.904], [10.422, 0.057, 21.901], [8.743, 1.244, 19.972], [6.922, 7.836, 21.714], [5.513, 0.179, 16.361], [3.25, 4.025, 13.509], [3.282, 8.041, 19.604], [5.016, 6.55, 19.973], [0.804, 4.311, 18.859], [3.697, 1.675, 17.95], [10.423, 3.834, 23.29], [1.701, 1.678, 19.893], [8.671, 2.541, 23.661], [8.641, 3.864, 19.606], [1.672, 1.171, 22.184], [3.961, 5.824, 16.737], [5.172, 7.793, 23.669], [3.423, 3.833, 23.287], [1.747, 9.312, 16.018], [5.174, 1.17, 22.184], [7.518, 6.203, 12.906], [1.732, 9.237, 19.775], [7.162, 9.382, 18.486], [3.421, 2.582, 21.7], [8.645, 0.157, 18.245], [5.125, 1.349, 20.055], [1.676, 4.981, 23.721], [3.422, 0.055, 21.898], [8.672, 6.426, 22.201], [1.672, 2.54, 23.655], [3.592, 9.465, 17.872], [1.897, 5.007, 17.381], [8.673, 10.237, 23.718], [10.423, 5.31, 21.908], [6.786, 7.704, 19.565], [10.421, 9.09, 23.296], [3.84, 9.821, 15.609], [5.359, 3.909, 19.907], [5.172, 2.539, 23.656], [10.415, 2.586, 21.703], [6.522, 2.116, 16.153], [5.173, 4.98, 23.72], [0.078, 7.693, 19.472], [10.413, 7.837, 21.715], [8.67, 7.794, 23.676], [8.761, 5.688, 15.875], [6.921, 2.584, 21.701], [3.326, 4.513, 18.734], [8.672, 1.174, 22.186], [6.991, 2.848, 19.548], [5.175, 6.422, 22.197], [6.924, 3.833, 23.289], [10.186, 9.421, 18.359], [6.615, 6.619, 17.967], [7.02, 2.099, 14.161], [5.285, 0.004, 18.48], [3.422, 9.089, 23.293], [6.924, 5.309, 21.906], [1.674, 10.236, 23.715], [10.329, 2.846, 19.581], [5.171, 10.236, 23.716], [1.67, 7.794, 23.668], [8.674, 4.982, 23.722], [5.294, 5.21, 18.234], [3.578, 2.788, 19.662], [6.923, 9.088, 23.295], [0.273, 4.485, 16.168], [1.673, 6.423, 22.198], [6.923, 0.056, 21.901], [3.42, 7.834, 21.713], [8.681, 7.115, 20.136], [6.883, 1.382, 18.134], [8.483, 0.755, 16.272], [9.65, 6.661, 17.904], [8.746, 3.269, 16.103], [3.497, 2.229, 16.536], [1.624, 7.261, 17.767], [1.734, 6.669, 20.141], [1.679, 0.116, 18.124], [9.506, 6.641, 16.618], [4.695, 2.661, 15.909], [10.242, 7.519, 15.748], [1.879, 2.781, 14.5], [9.338, 6.758, 13.719], [3.612, 6.784, 15.831], [2.509, 3.316, 16.501], [5.087, 9.045, 19.862], [10.331, 1.683, 17.698], [9.44, 4.468, 16.06], [8.107, 3.657, 10.19], [2.83, 1.15, 15.796]]}, "structure_after_r2SCAN": {"cell_angstrom": [10.5, 10.5, 29.0], "elements": "O Si Si Si O O O Si O O O Si Si O Si O Si Si Si O Si O O Si O O O Si Si O O O O O Si O O Si O O Si O O O O Si O O Si O O O O Si O Si O O O Si Si O O Si O O O O O O O O O O O O O O O Hf O O O Hf O O O Hf O O Hf O Hf O O O O Hf O O O Hf O O Hf O O Hf Hf Hf O O O Hf O Hf O O O O O Hf Hf Hf Hf O O O Hf Hf O O Hf O O O Hf Hf Hf O Hf O O O O O O O B O O Lu B O O Lu Lu B O O O B Lu O", "tags": "00111100000110111001000110100110001110100111110011010100111110001101111012212111111212121221211121122221122121122121221212122111122212221121222111111111111111111111", "positions_angstrom": [[3.377, 3.662, 5.956], [4.443, 4.417, 6.939], [7.206, 6.63, 9.117], [9.731, 1.886, 16.058], [4.904, 5.95, 12.4], [10.046, 5.719, 11.024], [4.053, 10.207, 8.404], [3.452, 9.07, 7.401], [10.32, 10.194, 5.769], [0.429, 7.787, 7.052], [9.6, 4.135, 7.267], [3.878, 0.616, 12.385], [4.81, 0.243, 9.702], [0.727, 4.237, 5.312], [3.61, 4.938, 12.198], [4.82, 1.848, 9.637], [1.373, 7.882, 16.178], [1.226, 7.245, 8.401], [0.24, 4.218, 8.386], [2.2, 5.545, 11.577], [5.361, 7.169, 6.884], [0.87, 9.965, 8.224], [9.397, 2.346, 5.278], [9.807, 7.347, 10.681], [0.61, 1.076, 10.299], [4.699, 8.564, 6.497], [7.642, 1.601, 11.43], [9.644, 3.925, 5.68], [10.428, 0.563, 8.899], [0.158, 1.776, 14.813], [7.504, 2.179, 8.984], [4.219, 6.012, 6.817], [7.773, 5.666, 7.911], [6.551, 6.678, 5.892], [6.62, 2.248, 12.608], [5.123, 1.674, 12.4], [10.092, 3.59, 9.678], [0.819, 9.331, 6.724], [2.422, 1.448, 12.346], [2.749, 7.837, 8.239], [1.814, 3.294, 6.158], [8.437, 7.448, 9.739], [0.219, 5.393, 13.466], [2.288, 6.764, 15.378], [4.376, 7.934, 15.398], [0.705, 5.009, 12.0], [6.019, 4.172, 6.547], [0.948, 5.666, 8.497], [7.627, 0.856, 9.882], [6.377, 10.321, 9.797], [9.992, 1.498, 7.646], [9.701, 8.084, 12.078], [1.41, 1.772, 5.748], [3.92, 3.156, 9.788], [2.364, 9.515, 6.273], [7.235, 5.285, 6.402], [3.922, 10.166, 13.636], [2.397, 2.781, 10.042], [0.549, 7.826, 9.759], [1.467, 2.133, 11.159], [6.41, 5.487, 12.033], [4.112, 3.984, 8.464], [5.928, 7.349, 8.412], [10.37, 1.303, 6.064], [6.753, 5.598, 10.344], [0.73, 3.326, 12.02], [1.483, 3.366, 7.756], [8.983, 0.042, 9.517], [3.985, 10.272, 11.004], [6.778, 3.843, 12.091], [4.339, 4.052, 11.03], [8.346, 4.826, 5.285], [6.58, 3.796, 17.547], [3.506, 5.358, 21.844], [10.505, 0.107, 21.841], [8.828, 1.286, 19.91], [7.005, 7.885, 21.654], [5.581, 0.248, 16.312], [3.235, 4.136, 13.495], [3.37, 8.095, 19.555], [5.102, 6.603, 19.905], [0.903, 4.327, 18.825], [3.781, 1.754, 17.898], [10.506, 3.884, 23.23], [1.779, 1.713, 19.842], [8.754, 2.59, 23.601], [8.73, 3.905, 19.566], [1.755, 1.22, 22.123], [4.002, 5.943, 16.712], [5.254, 7.842, 23.609], [3.506, 3.882, 23.226], [1.798, 9.398, 15.99], [5.257, 1.219, 22.124], [7.497, 6.241, 12.875], [1.823, 9.282, 19.739], [7.241, 9.44, 18.436], [3.504, 2.631, 21.64], [8.723, 0.202, 18.183], [5.208, 1.41, 19.998], [1.759, 5.03, 23.66], [3.505, 0.104, 21.838], [8.755, 6.476, 22.141], [1.755, 2.59, 23.594], [3.666, 9.536, 17.822], [1.97, 5.071, 17.357], [8.756, 10.286, 23.657], [10.506, 5.36, 21.848], [6.866, 7.76, 19.5], [10.504, 9.139, 23.236], [3.896, 9.895, 15.589], [5.438, 3.972, 19.844], [5.255, 2.589, 23.596], [10.498, 2.635, 21.642], [6.592, 2.184, 16.117], [5.256, 5.029, 23.659], [0.16, 7.732, 19.417], [10.496, 7.886, 21.655], [8.753, 7.843, 23.616], [8.853, 5.721, 15.828], [7.004, 2.633, 21.641], [3.41, 4.58, 18.678], [8.755, 1.223, 22.126], [7.07, 2.906, 19.497], [5.258, 6.471, 22.137], [7.007, 3.882, 23.229], [10.257, 9.467, 18.332], [6.689, 6.692, 17.891], [7.069, 2.139, 14.117], [5.374, 0.06, 18.433], [3.506, 9.138, 23.233], [7.007, 5.358, 21.846], [1.757, 10.285, 23.654], [10.402, 2.877, 19.531], [5.254, 10.285, 23.655], [1.753, 7.843, 23.608], [8.757, 5.031, 23.661], [5.374, 5.273, 18.166], [3.654, 2.856, 19.605], [7.006, 9.137, 23.235], [0.367, 4.513, 16.099], [1.756, 6.472, 22.138], [7.006, 0.105, 21.841], [3.503, 7.883, 21.652], [8.757, 7.185, 20.066], [6.97, 1.44, 18.079], [8.55, 0.776, 16.207], [9.766, 6.637, 17.863], [8.83, 3.305, 16.031], [3.586, 2.308, 16.498], [1.684, 7.339, 17.701], [1.822, 6.711, 20.067], [1.747, 0.174, 18.119], [9.59, 6.67, 16.582], [4.784, 2.746, 15.874], [10.284, 7.597, 15.725], [1.926, 2.828, 14.498], [9.287, 6.858, 13.715], [3.668, 6.882, 15.774], [2.6, 3.396, 16.466], [5.169, 9.105, 19.808], [10.399, 1.724, 17.617], [9.534, 4.498, 15.99], [8.101, 3.692, 10.174], [2.921, 1.235, 15.74]]}, "run_times": ["melt and quench of 2 cells with the learned potential PET-MAD, 64 runs (164 atoms): 3,859 to 5,714 s each on 4 vCPUs (AMD EPYC, Intel Xeon).", "r²SCAN relaxation, 127 runs (164 atoms): 118 to 786 s each on 16 vCPUs (AMD EPYC, Intel Xeon).", "HSE06 single point, 4 runs (164 atoms): 453 to 815 s each on 16 vCPUs (AMD EPYC, Intel Xeon)."]}